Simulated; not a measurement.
{"formula": "Cr2S3", "space_group": "R-3", "property": "relaxed structure and formation energy", "method": {"name": "r²SCAN", "program": "dft", "known_error": "On compounds other than oxides and halides in our tests, it missed measured formation enthalpies by 0.06 eV per atom and volumes by 1.6% on average. Its competing phases and elements may have used any of our builds. Put on one zero, their energies agreed within 0.13 meV per atom in nine of ten, but about one magnetic run in fifty ended in another state."}, "notes": ["A learned potential took the relaxation's first steps, and DFT finished it. No distortion of lower symmetry was looked for, except any that an order of spins or orbitals brings, so the crystal may be unstable against one.", "The hull is built from a list of measured and predicted phases of these elements, in the same method. Most of those were relaxed by a learned potential and then loosely by DFT, which in a few left the potential's cell as it was.", "In our tests the cohesive energies of 22 transition metals missed by 0.4 eV per atom on average, and a compound carries its elements' errors in proportion.", "A label such as Cr1 counts that element's sites, in the structure's order.", "The formation energy is relative to antiferromagnetic bcc Cr and orthorhombic S₈.", "r²SCAN can choose the wrong magnetic order, or give one to a crystal that really has none."], "caution": "Some of these results are doubtful; see the notes after them.", "structure": {"cell": {"a": 5.958, "c": 16.806}, "sites": [["Cr", "3a", 0, 0, 0], ["Cr", "3b", 0, 0, 0.5], ["Cr", "6c", 0, 0, 0.1735], ["S", "18f", 0.0058, 0.3247, 0.0867]], "relaxed_in": "r²SCAN", "before_relaxation": {"source": "a calculated one from the Materials Project", "space_group": "R-3", "cell": {"a": 6.016, "c": 16.903}, "sites": [["Cr", "3a", 0, 0, 0], ["Cr", "3b", 0, 0, 0.5], ["Cr", "6c", 0, 0, 0.1781], ["S", "18f", 0.0103, 0.3213, 0.0887]]}}, "values": {"formation_energy_eV_per_atom": -1.044, "energy_above_hull_meV_per_atom": 0, "cohesive_energy_eV_per_atom": 4.21, "band_gap_eV": 0.81, "gap_is_direct": false, "least_direct_gap_eV": 0.87, "density_g_per_cm3": 3.86, "volume_Å3_per_atom": 17.22, "magnetic_order": "ferrimagnetic", "kind_of_order_is_decided_in_this_method": false, "net_moment_μB_per_formula_unit": 0.0, "dimensions_of_bonding": 3, "is_polar": false, "nearest_neighbours_Å": {"Cr–S": 2.39}, "neighbours": {"Cr1": "6 S at 2.41 Å and 2 Cr at 2.92 Å [CrS₆ octahedron]", "Cr2": "6 S at 2.41 Å [CrS₆ octahedron]", "Cr3": "6 S (3 at 2.39 and 3 at 2.41 Å) and 1 Cr at 2.92 Å [CrS₆ octahedron, angles 87 to 96°]", "S": "4 Cr (1 at 2.39 and 3 at 2.41 Å)"}, "lowest_mixture_of_other_formulas": [{"formula": "Cr19S30", "space_group": "P-1", "share_of_atoms": 0.7, "formation_energy_eV_per_atom": -0.981, "structure_is_from": "the Materials Project"}, {"formula": "Cr3S4", "space_group": "C2/m", "share_of_atoms": 0.3, "formation_energy_eV_per_atom": -1.019, "structure_is_from": "the Materials Project"}], "energy_above_that_mixture_meV_per_atom": -51}, "measured": ["Measured at an unlisted temperature: a = 5.937 Å and c = 16.698 Å (Jellinek, Acta Crystallographica, 1957; COD 9007441). The relaxed volume is 1.4% larger. Only the cell is compared, since that entry's coordinates are uncertain.", "The measured magnetic order is ferrimagnetic, at low temperature (quoted by Zhang et al., Nanomaterials, 2026).", "The measured Curie temperature is about 120 K (quoted by Zhang et al., Nanomaterials, 2026).", "A real order can be non-collinear, or repeat over a longer distance than any of the few arrangements that are calculated.", "Measured: band gap 0.98 eV (powder, UV-Vis absorption).", "Measured on Cr2S3 (phase not stated): cohesive energy 4.05 eV per atom (heats of formation).", "Measured: density 3.77 g/cm³ (rhombohedral).", "Measured on Cr2S3 (phase not stated): formation enthalpy -432.3 kJ/mol (298.15 K).", "Measured on Cr2S3 (phase not stated): formation enthalpy -432.3 kJ/mol, or -0.8961 eV/atom (298.15 K).", "Measured on Cr2S3 (phase not stated): formation enthalpy -110 kcal/mol, or -0.954 eV/atom (298 K)."], "notes_on_the_results": {"notes": ["Through its 6 S, Cr1 shares faces with 2 Cr, and corners with 12 Cr (Cr–S–Cr 131 to 134°). Through its 6 S, Cr2 shares edges with 6 Cr, and corners with 6 Cr (Cr–S–Cr 134°). Through its 6 S, Cr3 shares a face with 1 Cr, edges with 6 Cr, and corners with 3 Cr (Cr–S–Cr 131°).", "Another structure of this formula, a measured one (COD 9007440) in space group P-31c, lies 2 meV per atom above the crystal, which counts as a tie, and has nearly the same volume.", "The relaxed crystal is itself among the listed phases, one from the Materials Project, and the Materials Project or the COD lists a sample in its space group.", "The magnetic order is undecided, since the runs disagree on how the lowest states rank. Its opposed Cr moments are equal, as in an antiferromagnet, and it counts as ferrimagnetic only because no symmetry relates their sites.", "Against the structure on which the magnetic orders were first compared, the lowest one's relaxation strains the crystal by up to 1.0% and shifts atoms by up to 0.08 Å.", "The band gap runs from the top of the valence bands at Γ in the spin of the negative moments to the bottom of the conduction bands at Γ in the other. The least direct gap within one spin lies at Γ.", "Without a U, the gap in r²SCAN of a compound with moments on an open d shell can be several times too narrow."]}, "run_times": {"relaxation_and_ground_state": ["r²SCAN single point, 13 runs: from 5 s (10 atoms, 100 k-points, light settings) to 13 s (10 atoms, 6×6×6 k-mesh, spin-polarised) on 4 vCPUs (AMD EPYC), summing to 1.8 min.", "r²SCAN single point, 5 runs (20 atoms, spin-polarised): from 6 s (64 k-points, light settings) to 13 s (108 k-points) on 16 vCPUs (AMD EPYC), summing to 47 s.", "r²SCAN relaxation, 5 runs (spin-polarised): from 7 s (10 atoms, 100 k-points, 5 steps) to 16 s (20 atoms, 60 k-points, 6 steps) on 16 vCPUs (AMD EPYC), summing to 50 s.", "r²SCAN single point with band energies, 2 runs (10 atoms, 6×6×6 k-mesh, spin-polarised): 7 s (bands at 18 k-points) and 14 s (bands at 146 k-points) on 16 vCPUs (AMD EPYC).", "Together these used 38 vCPU-minutes."]}}